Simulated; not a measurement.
{"formula": "Ba3Nb2MoO9", "space_group": "P-3m1", "property": "magnetic ground state among collinear orders", "method": {"name": "r²SCAN+U (U = 2.7 eV on Mo)", "program": "dft", "known_error": "On oxides and halides with a U in our tests, it told rightly whether a magnet has a net moment or is an antiferromagnet in 158 of 184, missed measured ordered moments by 0.3 μB on average, and gave an order to 10 of 11 that really have none. Its competing phases and elements may have used one too. Put on one zero, their energies agreed within 0.13 meV per atom in nine of ten, but about one magnetic run in fifty ended in another state."}, "notes": ["The moments are spins alone, and a site's is that within a sphere whose radius is about 0.4 of its atom's shortest bond. That holds only a third to three quarters of a 4d or 5d ion's spin."], "caution": "Some of these results are doubtful; see the notes after them.", "structure": {"cell": {"a": 5.81, "c": 7.125}, "sites": [["Ba", "1a", 0, 0, 0], ["Ba", "2d", "1/3", "2/3", 0.3366], ["Nb", "2d", "1/3", "2/3", 0.8311], ["Mo", "1b", 0, 0, 0.5], ["O", "3e", 0.5, 0, 0], ["O", "6i", 0.1707, 0.8293, 0.6736]], "relaxed_in": "r²SCAN+U (U = 2.7 eV on Mo)", "starting_structure": "a calculated one from the Alexandria database"}, "values": {"magnetic_order": "ferromagnetic", "kind_of_order_is_decided_in_this_method": true, "net_moment_μB_per_formula_unit": 2.0, "magnetisation_T": 0.11, "site_moments_μB": {"Nb": -0.17, "Mo": 1.58}, "spin_polarisation_at_fermi_level_percent": -100, "whole_band_gap_of_the_insulating_spin_eV": 1.89, "list_of_orders": [{"order": "parallel spins", "energy_meV_per_magnetic_atom": 0}, {"order": "spins opposed in none of the Mo–Mo pairs at 5.81 Å and half at 7.13 Å", "energy_meV_per_magnetic_atom": 57}, {"order": "spins opposed in none of the Mo–Mo pairs at 5.81 Å and all at 7.13 Å", "energy_meV_per_magnetic_atom": 137}, {"order": "spins opposed in 2/3 of the Mo–Mo pairs at 5.81 Å and all at 7.13 Å", "energy_meV_per_magnetic_atom": 163}]}, "ground_state": {"method": "r²SCAN+U", "program": "dft", "energy_above_hull_meV_per_atom": 25}, "notes_on_the_results": {"notes": ["By their coarse meshes of k-points, the list's energies can be several meV off.", "The polarisation is averaged over about 0.1 eV, and is negative since it favours the minority spin.", "The lowest calculated mixture of competing phases rests on the fitted energy of Mo, with which that metal's compounds are usually off by 0.1 eV for each of its atoms, and seldom by over 0.3. Alloys and other metal-rich compounds of Mo are left out in r²SCAN+U, and one of them might lower the mixture.", "The pairs that O bridges at over 140° are Mo–O–Nb at 4.10 Å (179°), all opposed; and Nb–O–Nb at 4.13 Å (180°), all parallel.", "This is the lowest state found from eight collinear starts. The list's distances and energies, per Mo, are from rougher runs with fewer k-points, on the structure relaxed from parallel spins. With the two compared states relaxed and with the full k-points, the best other state of short period lies 109 meV per Mo higher. An order that turns over less often, as with two layers up and two down, lies closer to parallel spins, at +62 meV per Mo with the full k-points, but isn't counted as the best other state. The list leaves out further states, from +197 up.", "The Mo ions lie on a symmetry axis and, by a rough count from the net moment, may have their d level partly filled. Uniform strains that split it led to no clearly lower state, but no run started from a Jahn–Teller distortion that alternates from ion to ion. So r²SCAN+U could have missed a gap that needs such a distortion, or an order of the orbitals or charges.", "The electrons with a U may settle in several states, and this is the lowest that a search found in this cell.", "The ground state's Fermi level lies about 0.7 eV above a gap of about 0.9 eV, with 1 electron between them for every 15 atoms. It is a half-metal, with its gap in the majority spin.", "The crystal comes out as a metal with its U, which suits insulators: a U favours moments, and an order of charges or orbitals that would open a gap can be missed."]}}